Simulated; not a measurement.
{"material": "amorphous SiO₂/largely crystalline HfO₂ with an oxide layer of 75% Mg and 25% Pr", "family": "dipole layers between amorphous silica and largely crystalline hafnia", "design": {"dopant": "Mg", "codopant": "Pr", "share": 25}, "added_cations_1e14_per_cm2": {"Mg": 5.44, "Pr": 1.81}, "method": "Learned potentials made this structure. NEP89 quenched the two films, and PET-MAD relaxed them, and then, with every mass set to 25 u, melted the middle of the stack at 5000 K, held it at 3200 K for 4.5 ps, cooled it to 1400 K in 9 ps and then to 100 K, and relaxed it. r²SCAN in our DFT code at 500 eV (PAW, Γ point, dipole correction) then relaxed it for up to 12 steps, towards 0.12 eV/Å. Atoms tagged 0 stayed where the potentials put them, and those tagged 2 moved as one body. The undoped stacks' and crystalline oxides' values were calculated beforehand in our DFT code, with the same PAW files. A threshold shift is the vacuum step of a blank, which is the same stack with a layer of HfO₂, less this stack's. The learned potential is poor for open 4f shells, so it melted La in place of Pr, and only the DFT relaxation tells the two apart. There Pr is trivalent, with its 4f electrons held in the core, so their levels are left out of the gap.", "check_against_measurements": "This method missed its check: for six elements, differences between mean shifts were 0.32 V off, where 0.25 was allowed and predicting no change gives 0.44. That supports a large change's direction, and not its size. The other quantities are unchecked. No measured shift was compared for Pr.", "limits": "There is no silicon channel, gate metal or fixed charge, and the layer was put at the interface by hand. The potentials have no explicit long-range electrostatics. PET-MAD's energies favour large dipoles more than r²SCAN's do, so it probably exaggerates differences between layers. The slab's free faces can set its gap. The melt's height is fixed by an assumed volume for each oxide, which the added thickness mostly repeats.", "note": "This is one small glass. Its step scatters from glass to glass by 0.6 to 1.2 V, depending on the layer, so only the mean of many is a prediction. A state's shares are as our DFT code divides it among the atoms, and another division would give other shares.", "caution": "Some of these results are doubtful; see the notes after them.", "zero_of_the_shifts": "The blank only adds HfO₂ to HfO₂, which should shift nothing, yet its vacuum step lies 0.26 ± 0.05 V from that of the stack with no layer, for an unknown cause. So the zero of these shifts is unsure by about that much, and those from the blank were mostly more negative than the measured ones.", "threshold_shift_of_all_cells_V": {"mean": -0.412, "standard_error": 0.072, "cells": 128, "mean_from_the_stack_with_no_layer": -0.147}, "r2SCAN": {"vacuum_step_hafnia_less_silica_eV": 0.547, "slab_gap_eV": 2.774, "highest_filled_state_shares": {"O": 0.94, "Si": 0.01, "Hf": 0.01, "Mg": 0.02, "Pr": 0.02}, "lowest_empty_state_shares": {"O": 0.59, "Si": 0.4, "Hf": 0.0, "Mg": 0.0, "Pr": 0.0}, "threshold_shift_V": -2.369, "largest_force_left_eV_per_angstrom": 0.083, "dopants": {"Mg": {"effective_coordination_number": 4.45, "oxygen_bond_angstrom": 2.045, "share_of_its_oxygens_on_Si": 0.52, "share_of_its_oxygens_on_Hf": 0.57}, "Pr": {"effective_coordination_number": 4.75, "oxygen_bond_angstrom": 2.374, "share_of_its_oxygens_on_Si": 0.27, "share_of_its_oxygens_on_Hf": 0.64}}, "Si_O_Si_bridges": 41, "oxygens_on_one_Si": 13, "O_O_bonds": 0}, "structure_from_the_learned_potentials": {"cell_angstrom": [10.5, 10.5, 28.0], "elements": "O O Si O O O O O O Si Si Si Si O O Si O Si O O O Si Si O O Si O O Si O O O O Si O Si Si O O Si O O O O O O O O Si O O O Si O O O O Si Si Si Si O Si Si O O O O O Si O O Hf O O Hf O Hf Hf O O O Hf Hf O O Hf O Hf O Hf O O O Hf O Hf O O O O O Hf O O O O O O O O O O O O O O O O Hf O O Hf Hf O O O Hf O O Hf Hf O O O Hf O O Hf Hf O Hf Hf Hf O Mg Mg Pr O Pr Mg O O O O O Mg Mg Mg O O", "tags": "11001001010010001110111011101010100111100110100101100101011000010011101021212121212121112222221211111221222211121111211111121122221122221221212211111111111111111", "positions_angstrom": [[7.782, 2.883, 13.518], [4.49, 8.992, 9.677], [0.344, 5.976, 6.034], [9.718, 9.804, 5.222], [5.452, 5.077, 13.706], [4.152, 6.838, 7.721], [7.251, 0.693, 5.107], [2.498, 4.102, 14.424], [0.529, 8.757, 7.341], [7.233, 0.157, 11.096], [0.458, 9.596, 8.713], [3.5, 6.407, 6.294], [1.176, 4.835, 13.71], [6.832, 5.11, 6.584], [0.654, 3.058, 7.766], [5.507, 4.121, 6.452], [7.035, 10.436, 9.509], [9.339, 8.527, 11.027], [7.74, 5.557, 8.967], [6.113, 8.684, 7.726], [2.976, 2.027, 8.046], [7.592, 5.807, 10.599], [0.893, 2.791, 11.734], [4.323, 5.068, 5.837], [2.686, 8.792, 13.951], [2.803, 7.19, 13.853], [8.484, 7.109, 10.938], [5.189, 3.599, 7.96], [4.501, 2.17, 8.48], [5.562, 2.706, 5.58], [5.95, 7.682, 13.261], [8.28, 10.356, 7.31], [7.419, 1.756, 11.252], [6.818, 10.139, 7.993], [4.544, 0.043, 5.19], [6.659, 1.875, 14.323], [5.343, 6.345, 12.652], [5.764, 10.265, 11.665], [9.594, 9.103, 9.497], [5.759, 1.071, 5.744], [3.595, 9.379, 7.341], [0.117, 8.432, 11.932], [3.681, 6.649, 12.563], [9.48, 6.137, 6.964], [1.559, 1.919, 12.9], [8.721, 3.647, 7.314], [3.735, 7.748, 5.332], [1.706, 9.319, 9.652], [0.486, 8.895, 5.707], [4.733, 1.291, 9.774], [1.339, 6.447, 13.855], [1.92, 6.02, 6.512], [4.563, 8.34, 8.145], [6.059, 6.006, 11.188], [1.916, 9.595, 5.262], [8.08, 4.414, 11.317], [0.292, 7.362, 5.138], [4.477, 10.314, 10.663], [8.272, 2.942, 11.947], [8.717, 0.44, 5.838], [3.476, 9.358, 5.712], [0.119, 4.393, 5.555], [10.071, 3.192, 6.549], [1.404, 1.979, 8.675], [9.642, 1.796, 5.837], [0.574, 0.648, 8.337], [3.281, 0.018, 11.697], [3.57, 6.625, 15.204], [7.158, 0.327, 14.39], [8.234, 5.179, 7.451], [8.336, 9.682, 11.686], [5.866, 0.78, 7.34], [6.669, 5.888, 21.367], [4.87, 8.321, 17.027], [4.92, 7.001, 21.076], [6.686, 7.096, 17.278], [6.667, 4.515, 22.839], [4.833, 4.301, 18.672], [1.421, 3.224, 22.467], [4.268, 3.258, 16.715], [3.171, 4.515, 22.838], [2.637, 1.1, 15.304], [8.42, 8.474, 22.463], [3.104, 1.641, 17.378], [1.422, 9.729, 20.88], [8.392, 0.058, 17.276], [8.263, 4.54, 18.623], [8.77, 2.674, 18.003], [3.168, 5.888, 21.364], [3.169, 9.765, 22.839], [10.17, 0.641, 21.363], [10.17, 4.517, 22.839], [3.17, 2.074, 22.893], [6.67, 7.324, 22.892], [1.546, 9.406, 18.792], [1.421, 4.479, 20.883], [8.61, 9.191, 18.867], [10.169, 5.166, 19.083], [6.954, 2.52, 15.801], [3.213, 0.417, 19.148], [6.636, 0.415, 19.291], [8.418, 4.479, 20.884], [8.42, 3.224, 22.466], [8.547, 7.399, 17.877], [10.17, 2.076, 22.891], [3.169, 7.324, 22.889], [4.92, 1.753, 21.076], [10.17, 7.327, 22.891], [6.601, 5.684, 19.152], [3.291, 8.332, 19.061], [10.161, 0.332, 19.26], [8.418, 9.729, 20.879], [6.464, 3.169, 18.719], [5.025, 0.618, 17.238], [10.436, 4.289, 14.579], [1.773, 5.606, 17.134], [8.419, 7.004, 21.075], [3.241, 5.682, 19.19], [8.129, 5.14, 16.718], [6.883, 1.559, 17.639], [10.446, 8.302, 18.9], [7.205, 8.271, 15.746], [10.18, 1.368, 17.425], [6.669, 0.638, 21.366], [6.615, 8.438, 18.86], [3.21, 3.099, 18.959], [10.169, 9.767, 22.832], [1.421, 8.474, 22.463], [4.919, 9.726, 20.882], [1.421, 1.756, 21.076], [3.284, 7.011, 17.471], [1.554, 4.394, 18.693], [4.921, 4.477, 20.881], [6.67, 2.074, 22.892], [6.67, 9.765, 22.838], [4.92, 8.472, 22.465], [1.423, 0.26, 17.291], [8.419, 1.755, 21.075], [3.169, 0.638, 21.367], [4.265, 4.643, 15.237], [1.419, 7.004, 21.074], [4.95, 9.615, 18.741], [10.169, 5.889, 21.367], [4.921, 3.223, 22.465], [1.472, 2.428, 10.228], [8.738, 3.534, 15.382], [8.543, 9.799, 15.352], [5.392, 9.223, 14.701], [9.804, 2.507, 11.741], [10.312, 6.982, 16.463], [3.346, 1.286, 13.398], [10.248, 8.981, 15.461], [5.133, 1.946, 13.857], [1.884, 8.294, 16.913], [1.128, 4.364, 12.141], [9.88, 1.728, 15.512], [1.114, 2.406, 14.85], [1.574, 9.718, 15.482], [1.778, 9.222, 11.542], [1.184, 2.814, 17.439], [4.989, 5.654, 17.042]]}, "structure_after_r2SCAN": {"cell_angstrom": [10.5, 10.5, 28.0], "elements": "O O Si O O O O O O Si Si Si Si O O Si O Si O O O Si Si O O Si O O Si O O O O Si O Si Si O O Si O O O O O O O O Si O O O Si O O O O Si Si Si Si O Si Si O O O O O Si O O Hf O O Hf O Hf Hf O O O Hf Hf O O Hf O Hf O Hf O O O Hf O Hf O O O O O Hf O O O O O O O O O O O O O O O O Hf O O Hf Hf O O O Hf O O Hf Hf O O O Hf O O Hf Hf O Hf Hf Hf O Mg Mg Pr O Pr Mg O O O O O Mg Mg Mg O O", "tags": "11001001010010001110111011101010100111100110100101100101011000010011101021212121212121112222221211111221222211121111211111121122221122221221212211111111111111111", "positions_angstrom": [[8.008, 2.896, 13.268], [4.506, 8.992, 9.672], [0.344, 5.976, 6.034], [9.718, 9.804, 5.222], [5.793, 5.149, 13.367], [4.152, 6.838, 7.721], [7.251, 0.693, 5.107], [2.769, 3.963, 14.016], [0.529, 8.757, 7.341], [7.256, 0.217, 11.07], [0.458, 9.596, 8.713], [3.5, 6.407, 6.294], [1.395, 4.708, 13.444], [6.832, 5.11, 6.584], [0.654, 3.058, 7.766], [5.507, 4.121, 6.452], [7.018, 10.385, 9.509], [9.363, 8.586, 11.019], [7.808, 5.646, 8.902], [6.113, 8.684, 7.726], [3.025, 1.953, 7.852], [7.692, 5.86, 10.506], [1.001, 2.755, 11.506], [4.323, 5.068, 5.837], [2.827, 8.618, 13.498], [2.985, 7.014, 13.5], [8.541, 7.16, 10.918], [5.189, 3.599, 7.96], [4.508, 2.155, 8.412], [5.562, 2.706, 5.58], [5.852, 7.796, 12.781], [8.28, 10.356, 7.31], [7.479, 1.818, 11.051], [6.818, 10.139, 7.993], [4.544, 0.043, 5.19], [6.789, 2.0, 14.033], [5.426, 6.347, 12.318], [5.771, 10.401, 11.645], [9.583, 9.151, 9.481], [5.759, 1.071, 5.744], [3.595, 9.379, 7.341], [0.139, 8.516, 11.922], [3.756, 6.404, 12.183], [9.48, 6.137, 6.964], [1.618, 1.894, 12.687], [8.721, 3.647, 7.314], [3.735, 7.748, 5.332], [1.701, 9.285, 9.648], [0.486, 8.895, 5.707], [4.733, 1.305, 9.712], [1.497, 6.322, 13.605], [1.92, 6.02, 6.512], [4.563, 8.34, 8.145], [6.122, 5.996, 10.871], [1.916, 9.595, 5.262], [8.239, 4.471, 11.16], [0.292, 7.362, 5.138], [4.508, 10.345, 10.608], [8.425, 2.97, 11.692], [8.717, 0.44, 5.838], [3.476, 9.358, 5.712], [0.119, 4.393, 5.555], [10.071, 3.192, 6.549], [1.484, 1.946, 8.56], [9.642, 1.796, 5.837], [0.574, 0.648, 8.337], [3.302, 0.083, 11.6], [3.812, 6.445, 14.784], [7.14, 0.419, 14.039], [8.234, 5.179, 7.451], [8.354, 9.742, 11.681], [5.866, 0.78, 7.34], [6.944, 5.658, 20.869], [5.106, 8.133, 16.542], [5.196, 6.772, 20.578], [6.965, 6.934, 16.711], [6.943, 4.285, 22.342], [5.11, 4.107, 18.199], [1.697, 2.994, 21.97], [4.526, 3.083, 16.324], [3.446, 4.285, 22.34], [2.948, 0.952, 14.894], [8.696, 8.245, 21.965], [3.379, 1.453, 16.966], [1.698, 9.5, 20.383], [8.607, -0.085, 16.793], [8.521, 4.362, 18.17], [9.06, 2.536, 17.462], [3.444, 5.658, 20.867], [3.445, 9.535, 22.341], [10.446, 0.412, 20.865], [10.445, 4.288, 22.342], [3.446, 1.844, 22.396], [6.946, 7.094, 22.394], [1.813, 9.191, 18.3], [1.697, 4.249, 20.386], [8.857, 9.011, 18.36], [10.438, 4.975, 18.6], [7.127, 2.573, 15.505], [3.496, 0.198, 18.667], [6.905, 0.192, 18.806], [8.694, 4.25, 20.387], [8.696, 2.994, 21.969], [8.8, 7.296, 17.308], [10.446, 1.846, 22.394], [3.445, 7.094, 22.392], [5.196, 1.523, 20.579], [10.446, 7.097, 22.393], [6.865, 5.491, 18.666], [3.553, 8.114, 18.577], [10.401, 0.115, 18.76], [8.694, 9.499, 20.381], [6.752, 2.969, 18.316], [5.308, 0.409, 16.742], [10.701, 4.152, 14.357], [2.002, 5.433, 16.662], [8.695, 6.774, 20.578], [3.514, 5.461, 18.684], [8.376, 5.038, 16.277], [7.136, 1.38, 17.208], [10.716, 8.092, 18.382], [7.384, 8.195, 15.207], [10.409, 1.136, 16.943], [6.945, 0.409, 20.869], [6.877, 8.227, 18.343], [3.447, 2.889, 18.514], [10.445, 9.538, 22.335], [1.697, 8.244, 21.966], [5.195, 9.496, 20.384], [1.697, 1.526, 20.578], [3.543, 6.796, 16.978], [1.811, 4.192, 18.193], [5.196, 4.247, 20.384], [6.946, 1.844, 22.395], [6.946, 9.535, 22.34], [5.196, 8.242, 21.968], [1.692, 0.095, 16.84], [8.695, 1.525, 20.578], [3.445, 0.409, 20.87], [4.609, 4.393, 14.772], [1.695, 6.774, 20.577], [5.216, 9.387, 18.262], [10.444, 5.66, 20.87], [5.196, 2.993, 21.967], [1.723, 2.408, 10.073], [8.996, 3.416, 15.112], [8.732, 9.738, 14.817], [5.477, 9.218, 14.419], [9.916, 2.484, 11.346], [10.602, 6.855, 16.006], [3.512, 1.485, 13.091], [10.444, 8.932, 15.093], [5.27, 2.399, 13.61], [2.17, 8.124, 16.406], [1.23, 4.332, 11.863], [10.065, 1.518, 15.049], [1.328, 2.324, 14.65], [1.778, 9.588, 15.037], [1.872, 9.192, 11.568], [1.441, 2.63, 16.879], [5.285, 5.456, 16.547]]}, "notes_on_the_results": {"known_limit": "Where our DFT code holds a lanthanide's 4f shell in the core, it uses pslibrary's PAW files with an added f projector. That projector was set by agreement with VASP, so a repeat in VASP isn't wholly independent. "}, "run_times": ["melt and quench of 2 cells with the learned potential PET-MAD, 64 runs (161 atoms): 2,188 to 4,863 s each on 4 vCPUs (AMD EPYC, Intel Xeon).", "r²SCAN relaxation in our DFT code, 128 runs (161 atoms): 121 to 919 s each on 16 vCPUs (AMD EPYC, Intel Xeon).", "HSE06 single point in our DFT code, 4 runs (161 atoms): 596 to 662 s each on 16 vCPUs (AMD EPYC)."]}